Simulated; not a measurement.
{"formula": "Ba3MgSb2O9", "space_group": "P6_3/mmc", "property": "Bader charges", "method": {"name": "r²SCAN, with Bader's analysis of the density", "program": "our DFT code", "known_error": "In our tests on over 100 crystals, our DFT code's and VASP's mean charges of an element differed by 0.01 e in the median, and by about 0.3 e at most, in perchlorates, where our DFT code's match a calculation with all the electrons."}, "notes": ["Sites are numbered by element in the order of the structure's list, and are given only where an element's atoms differ by 0.05 e or more.", "A Bader charge is not an oxidation state: in a salt it's usually smaller, and in an alloy it also counts how the atoms share the space.", "Our own script averages the atoms' charges, and gives any maximum of the density on a bond between two like atoms of a non-metal or metalloid to those atoms.", "The values leave out spin–orbit coupling.", "The remaining notes are on the crystal's structure and ground state.", "The gap in r²SCAN is typically 20 to 30% too narrow, by our tests."], "values": {"mean_charges_e": {"Ba": 1.61, "Mg": 1.78, "Sb": 2.97, "O": -1.39}, "charges_of_unlike_sites_e": {"O1": -1.35, "O2": -1.42}, "mean_basin_volumes_Å3": {"Ba": 22.6, "Mg": 4.7, "Sb": 8.8, "O": 13.9}}, "structure": {"cell": {"a": 5.859, "c": 14.459}, "sites": [["Ba", "2b", 0, 0, 0.25], ["Ba", "4f", "1/3", "2/3", 0.0891], ["Mg", "2a", 0, 0, 0], ["Sb", "4f", "1/3", "2/3", 0.6512], ["O", "6h", 0.5185, 0.037, 0.25], ["O", "12k", 0.1692, 0.3384, 0.5837]], "relaxed_in": "r²SCAN", "starting_structure": "a measured one from the Crystallography Open Database"}, "ground_state": {"method": "r²SCAN", "program": "our DFT code", "energy_above_hull_meV_per_atom": 0, "magnetic_order": "none"}, "run_times": {"this_property": ["Our DFT code, r²SCAN single point with Bader charges (30 atoms, 147 k-points): 14 s on 16 vCPUs (AMD EPYC)."]}}